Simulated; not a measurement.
{"property": "XPS core-level shifts at a defect", "host": "Hf₀.₅Zr₀.₅O₂ in hafnia's polar orthorhombic form, with Hf and Zr in alternate (001) planes", "formula": "HfZrO4", "space_group": "Pc", "defect": "Al on a site of Hf next to Al on a site of Hf", "symbol": "Al_Hf–Al_Hf(-2)", "charge": -2, "series": ["Core-level shifts of Al in Hf₀.₅Zr₀.₅O₂ in hafnia's polar orthorhombic form, with Hf and Zr in alternate (001) planes", "Core-level shifts of the host's atoms around a guest on a site of Hf next to Al on a site of Hf in Hf₀.₅Zr₀.₅O₂ in hafnia's polar orthorhombic form, with Hf and Zr in alternate (001) planes"], "method": "Every value is calculated by DFT, and not measured, in the plane-wave PAW program VASP 6.6.1. The cell has 144 sites, on a lattice from r²SCAN in our DFT code, with one mean-value k-point, a cutoff of 410 eV and the PAW files Al_GW, Hf_sv_GW, O and Zr_sv. The start is the lowest state of this charge in an earlier search of many sites, shapes and spins, in r²SCAN and HSE06. Its relaxation is in the meta-GGA r²SCAN, as a closed shell. That state's bonds, charges and core levels are used to choose at most three atoms, within 5.5 Å of the defect. On that structure, r²SCAN, the screened hybrid HSE06 and the GGA PBEsol give each one's binding energy as the difference of two total energies (ΔSCF), without and with a whole core hole. Its electron leaves the cell, the valence electrons relax, and the atoms and the other core electrons are held. The hole has no spin, and there is no spin–orbit coupling. Such an energy holds a constant of the PAW file, so only its shift is given, from a reference in the same supercell. Our own code aligns each cell with the perfect one by its far atoms' core levels, and takes out the potential of a charged defect's images, as Kumagai and Oba's point charges (Phys. Rev. B 89, 195205) in the crystal's calculated static permittivity. Bader charges are from critic2, with the smooth valence density summed in the whole density's basins, so they can differ from all-electron ones. The warm-ups start from neutral atoms' density, which in a charged cell draws a harmless warning from VASP's mixer (BRMIX).", "definitions": "A positive shift is to a higher binding energy. It's that between two peaks of one sample, with one Fermi level, in the limit of few defects. A defect that moves the Fermi level also moves all the peaks together, which isn't counted. A charged defect's own potential is counted, with no screening by free carriers or by a nearby defect of the other sign. The initial-state part is from the Kohn–Sham core level in the ground state, and the screening part is the rest, which is negative where the electrons screen the hole better than at the reference. The final state is the one that an SCF with a closed shell reached, and there are no satellites, widths or intensities. Few atoms lie beside a dilute defect, so a shift doesn't show that its peak could be seen. A small v is a vacancy.", "lab_check": "This method missed its lab check, whose mark was a mean miss of 25%. On 36 shifts of a host's atom with one or two known bonds changed, r²SCAN's mean miss was 0.63 eV, or 56% of the measured shifts' mean size (59% in HSE06 and 52% in PBEsol). Of the 34 that were measured at 0.3 eV or more, it gave 33 the right sign and 1 almost no shift, but it gave the smaller shift of Si–H in silicon the wrong sign. All are lines of O, C, Si, Ge or As, so no metal's line was checked, and none was measured at a lone defect in a bulk crystal. They are of the same bond at a surface, at an interface or in a film, where its strain, screening and charge differ. Our shift was too large in 13 of the 14 where our defect was charged (mostly O–H), and too small in 15 of the 22 where it was neutral. On 6 shifts between two forms of a guest, mostly in heavily doped or implanted samples, r²SCAN's mean miss was 2.55 eV (89%), with every sign right. Most of that miss is from two shifts in SiO₂ between forms of opposite charge, which it made about 2.5 times too large.", "known_error": "In our tests in r²SCAN, a cell about twice as large moved 35 shifts at 16 charged defects by a mean 0.02 eV (1.5% of their mean size) and at most 0.08, and 12 shifts at 6 neutral ones by a mean 0.04 eV (6%) and at most 0.15, at a deep defect in silicon. A cutoff of 600 eV with harder PAW files for the light elements moved 20 shifts by a mean 0.01 eV (0.7%). Like atoms' core levels in the perfect cells differ by up to 0.04 eV, and mostly by under 0.01, so a shift of under 0.1 eV means little. Searching 61 defects again, with three times the random moves, found a lower state at 7 of their 183 stable charges (4%).", "notes": ["In our tests on a few gas molecules, the frozen core of this PAW file for Al put two Al 2p shifts a mean 0.15 eV (12%) off all-electron ΔSCF's in PySCF."], "lines": [{"line": "Al 2p", "atom": "Al1", "which": "the defect's own Al", "neighbours_in_r²SCAN": "6 O at 1.89 to 2.17 Å", "Bader_charge_in_r²SCAN_e": 2.52, "against": "the line of Al_Hf(-1) in the same crystal", "shift_eV": {"r²SCAN": -0.29, "HSE06": -0.3, "PBEsol": -0.27}, "agreement_between_methods": "The three methods agree on the sign. They span 0.03 eV, or 10% of their mean size.", "parts_in_r²SCAN_eV": {"initial_state": -0.31, "screening": 0.02}, "alignment_and_images_included_in_r²SCAN_eV": -0.21, "reference_sites_in_r²SCAN": [{"neighbours": "6 O at 1.89 to 2.12 Å", "Bader_charge_e": 2.52}]}, {"line": "Al 2p", "atom": "Al2", "which": "the defect's own Al", "neighbours_in_r²SCAN": "6 O at 1.85 to 2.22 Å", "Bader_charge_in_r²SCAN_e": 2.52, "against": "the line of Al_Hf(-1) in the same crystal", "shift_eV": {"r²SCAN": -0.56, "HSE06": -0.58, "PBEsol": -0.52}, "agreement_between_methods": "The three methods agree on the sign. They span 0.06 eV, or 11% of their mean size.", "parts_in_r²SCAN_eV": {"initial_state": -0.59, "screening": 0.03}, "alignment_and_images_included_in_r²SCAN_eV": -0.21, "reference_sites_in_r²SCAN": [{"neighbours": "6 O at 1.89 to 2.12 Å", "Bader_charge_e": 2.52}]}, {"line": "O 1s", "atom": "O3", "which": "the O whose bonds the defect changes most, or one of several such, which is on or near a site of its own, 1.9 Å from the nearest part of the defect", "neighbours_in_r²SCAN": "1 Al at 1.85 Å and 2 Zr at 2.01 to 2.15 Å", "Bader_charge_in_r²SCAN_e": -1.38, "against": "the line of O on the same kind of site in the perfect crystal", "shift_eV": {"r²SCAN": -1.11, "HSE06": -1.19, "PBEsol": -1.06}, "shift_from_the_mean_line_of_all_its_sites_eV": {"r²SCAN": -0.88, "HSE06": -0.94, "PBEsol": -0.83}, "agreement_between_methods": "The three methods agree on the sign. They span 0.13 eV, or 12% of their mean size.", "parts_in_r²SCAN_eV": {"initial_state": -1.22, "screening": 0.11}, "alignment_and_images_included_in_r²SCAN_eV": -0.43, "reference_sites_in_r²SCAN": [{"share": 0.25, "neighbours": "2 Hf at 2.12 to 2.24 Å and 2 Zr at 2.15 to 2.26 Å", "Bader_charge_e": -1.34, "shift_from_the_mean_eV": 0.21}, {"is_this_atom's": true, "share": 0.25, "neighbours": "2 Hf at 2.13 to 2.25 Å and 2 Zr at 2.13 to 2.26 Å", "Bader_charge_e": -1.34, "shift_from_the_mean_eV": 0.23}, {"share": 0.25, "neighbours": "2 Hf at 2.04 to 2.13 Å and 1 Zr at 2.17 Å", "Bader_charge_e": -1.32, "shift_from_the_mean_eV": -0.22}, {"share": 0.25, "neighbours": "2 Zr at 2.04 to 2.16 Å and 1 Hf at 2.13 Å", "Bader_charge_e": -1.32, "shift_from_the_mean_eV": -0.22}]}], "structure_in_r²SCAN": {"shape": "One Al lies on a 7-fold site of Hf, with 6 O at 1.89 to 2.17 Å. One Al lies on a 7-fold site of Hf, with 6 O at 1.85 to 2.22 Å. Those two atoms are 3.71 Å apart.", "largest_force_eV_per_Å": 0.03, "triplet_above_the_closed_shell_at_this_structure_and_k_point_eV": 4.53, "nearest_and_most_shifted_atoms": {"columns": "atom, x, y and z (Å from the defect's middle), Bader charge (e), and initial-state shift (eV; Al 2p, Hf 4f, O 1s and Zr 3d) from its own site in the perfect crystal, or for one of the defect's own atoms from its reference", "rows": ["Al1 1.319 1.306 0.027 +2.52 -0.31", "Al2 -1.319 -1.306 -0.026 +2.52 -0.59", "O3 -0.868 -0.229 -1.461 -1.38 -1.22", "O4 1.691 2.176 1.662 -1.42 -0.45", "O5 -0.933 -2.123 1.641 -1.42 -0.36", "O6 0.287 2.674 -0.814 -1.44 -0.45", "O7 -2.353 -2.718 -0.795 -1.43 -0.48", "O8 1.962 0.021 -1.305 -1.44 -0.59", "O9 0.236 -2.258 -0.785 -1.38 -0.51", "O10 2.871 2.227 -0.792 -1.39 -0.46", "O11 -0.081 0.242 0.967 -1.45 -0.70", "O12 -2.742 -0.253 0.951 -1.42 -0.53", "O13 2.486 -0.141 1.141 -1.37 -0.37", "O14 -3.370 0.084 -1.571 -1.26 -0.94", "Zr15 0.862 -1.111 2.307 +2.66 -0.33", "O16 -0.945 2.885 1.719 -1.31 -0.24", "Zr17 -1.821 1.127 -2.592 +2.66 -0.64", "Hf18 -4.146 1.186 -0.121 +2.64 -0.56", "Zr19 -4.458 -1.171 -2.659 +2.65 -0.53"]}, "references": {"Al_Hf(-1)": "One Al lies on a 7-fold site of Hf, with 6 O at 1.89 to 2.12 Å."}, "primitive_cell_Å": ["0.0000 5.0511 0.0000", "-0.0077 0.0000 5.0781", "5.2654 0.0000 -0.0080"], "supercell_matrix": [[-2, 1, -1], [1, -2, -1], [-1, -2, 1]], "nearest_image_Å": 12.5}, "run_times": ["r²SCAN relaxation in VASP, with core levels and a triplet's single point, 2 runs (144 atoms): 996 to 1,304 s each on 16 vCPUs (AMD EPYC).", "r²SCAN relaxation of the perfect cell in VASP, with core levels (144 atoms): 748 s on 16 vCPUs (AMD EPYC).", "r²SCAN single point in VASP, and its Bader charges in critic2, 3 runs (144 atoms): 243 to 282 s each on 16 vCPUs (AMD EPYC, Intel Xeon).", "r²SCAN single points without a core hole and with each, in VASP, from a semilocal warm-up, 3 runs (144 atoms): 366 to 1,071 s each on 16 vCPUs (AMD EPYC, Intel Xeon).", "HSE06 single point without a core hole, in VASP, from a semilocal warm-up, 3 runs (144 atoms): 1,276 to 1,790 s each on 16 vCPUs (AMD EPYC).", "HSE06 single point with a core hole, in VASP, from a semilocal warm-up, 8 runs (144 atoms): 953 to 1,880 s each on 16 vCPUs (AMD EPYC, Intel Xeon).", "PBEsol single points without a core hole and with each, in VASP, from a semilocal warm-up, 3 runs (144 atoms): 247 to 802 s each on 16 vCPUs (AMD EPYC).", "PBEsol single point without a core hole, in VASP, from a semilocal warm-up (144 atoms): 122 s on 16 vCPUs (AMD EPYC)."]}